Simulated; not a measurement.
{"formula": "CaInSn2", "space_group": "P4/mmm", "property": "electric field gradients and quadrupole couplings", "method": {"name": "r²SCAN", "program": "dft", "known_error": "In our tests on 74 crystals, 83 quadrupole couplings of various elements lay typically 10% from the measured ones, and within 25% four times in five, though small ones can be far off."}, "notes": ["The gradients are for atoms at rest. Vzz is the tensor's principal value of largest size. A coupling is the size of eQVzz/h, for the isotope's tabulated quadrupole moment Q (Stone, IAEA, INDC(NDS)-0833, 2021).", "Spin–orbit coupling is left out, which can move the gradients at and beside In and Sn. In our tests it moved some heavy elements' by next to nothing, and Bi's in Bi₂Se₃ by over half.", "The remaining notes are on the crystal's structure and ground state.", "r²SCAN puts grey tin, the reference for Sn, about 0.1 eV per atom too far below white tin, the metal (against the real difference in Mehl et al., arXiv:2010.07168). So a metal's formation energy can be about 0.1 eV too high for each Sn atom, as our fit to measured intermetallics also finds, with a wide scatter. That changes its energy above the hull only where elemental Sn is a competing phase."], "caution": "Some of these results are doubtful; see the notes after them.", "values": {"sites": {"Ca": {"Vzz_1e21_V_per_m2": -0.34, "asymmetry": 0.0, "isotope": "43Ca", "quadrupole_coupling_size_MHz": 0.335, "highest_NQR_line_MHz": 0.072}, "In": {"Vzz_1e21_V_per_m2": 4.24, "asymmetry": 0.0, "Vzz_axis": "along c", "isotope": "115In", "quadrupole_coupling_size_MHz": 79.1, "highest_NQR_line_MHz": 13.2}, "Sn": {"Vzz_1e21_V_per_m2": 14.9, "asymmetry": 0.4}}}, "structure": {"cell": {"a": 4.791, "c": 4.589}, "sites": [["Ca", "1a", 0, 0, 0], ["In", "1c", 0.5, 0.5, 0], ["Sn", "2e", 0, 0.5, 0.5]], "relaxed_in": "r²SCAN", "starting_structure": "a calculated one from the Alexandria database"}, "ground_state": {"method": "r²SCAN", "program": "dft", "energy_above_hull_meV_per_atom": 47, "magnetic_order": "none"}, "notes_on_the_results": {"notes": ["By Löwdin's projections, In's p orbital along the axis of Vzz holds 0.57 electrons, and the two across it 0.68 each on average. These counts move charge from anions to cations, so they compare only between sites with like neighbours, and to about 0.03 electron. In our tests an imbalance of under 0.2 electron followed the gradient poorly.", "At Ca and Sn, a coarser mesh of k-points may change the gradient by up to a quarter, or by 0.04 × 10²¹ V/m² where it is small."]}, "run_times": {"this_property": ["r²SCAN single point with electric field gradients (4 atoms, 9,600 k-points): 15 s on 16 vCPUs (AMD EPYC).", "r²SCAN single point with electric field gradients (4 atoms, 3,718 k-points): 20 s on 4 vCPUs (AMD EPYC).", "r²SCAN single point (4 atoms, 1,960 k-points): 18 s on 4 vCPUs (AMD EPYC).", "Together these used 6.5 vCPU-minutes."]}}